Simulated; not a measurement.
{"formula": "CdZnS2", "space_group": "Pmc2_1", "property": "lattice thermal conductivity", "of": {"temperature_K": 300}, "method": {"name": "the phonons' Boltzmann equation with three-phonon, four-phonon and isotope scattering, and wave-like tunnelling between branches, on forces from r²SCAN", "program": "The DFT code, phono3py 4.13 and FourPhonon 1.3, with our own scripts for the force constants", "known_error": "In our test of r²SCAN near 300 K on 44 crystals that are bonded in three dimensions, it lay typically 13% above single crystals' measured values and 50% above polycrystals', and one in ten was off by a factor of 2."}, "notes": ["Cd and Zn are ordered here on sites with like surroundings, over which a real sample may mix them at random. The conductivity is the ordered model's. Scattering by disorder is left out, so the disordered alloy's may be several times lower, above all where it mixes unlike masses.", "The conductivity is a mean over directions, for the perfect lattice as it is at 0 K, whether or not that survives to this temperature.", "The force constants were fitted to the forces in 178 randomly displaced supercells, with Born charges found by perturbation theory with r²SCAN.", "The strongest bonds set the cubic forces' share, which says little of a loosely held atom.", "The carriers' medians are weighted by the heat that each mode carries, and that of the free path needn't be the product of the other two. These medians follow whichever modes still carry the heat, so more scattering can raise them.", "Branches are counted from the lowest at each wavevector.", "The phonons' mesh has 1,377 wavevectors, and a listed mode's share of the heat is that of all its equivalent wavevectors together. The modes nearest Γ also stand for the longer waves that the mesh misses, so their shares, and those of the lowest frequencies, depend on the mesh. The four-phonon rates are sampled at random, so the lifetime and share of a mode that is scattered mostly that way can be far off.", "Tunnelling between branches is in the conductivity, and is left out of the shares of the heat and of the medians.", "The grains' walls are taken to scatter every phonon. The values by axis within one grain have the bulk crystal's tunnelling.", "An element's sites are numbered in the order in which the structure lists them.", "Wavevectors q are in the reciprocal axes of the conventional cell.", "The remaining notes are on the crystal's structure and ground state.", "The gap in r²SCAN is typically 20 to 30% too narrow, by our tests."], "structure": {"cell": {"a": 3.951, "b": 6.937, "c": 6.516}, "sites": [["Cd", "2a", 0, 0.1718, 0], ["Zn", "2b", 0.5, 0.338, 0.4961], ["S", "2a", 0, 0.1803, 0.3903], ["S", "2b", 0.5, 0.3533, 0.8548]], "relaxed_in": "r²SCAN", "starting_structure": "a calculated one from the Alexandria database"}, "values": {"conductivity_W_per_m_K": 11, "conductivity_by_axis_W_per_m_K": {"a": 12, "b": 10, "c": 11}, "isotopically_pure_conductivity_W_per_m_K": 12, "conductivity_in_100_nm_grains_W_per_m_K": 4.9, "conductivity_by_axis_within_one_100_nm_grain_W_per_m_K": {"a": 6.0, "b": 4.2, "c": 4.4}, "frequency_below_which_heat_is_carried_in_100_nm_grains_cm-1": {"50%": 56, "90%": 128}, "percent_of_heat_by_the_lowest_three_branches_in_100_nm_grains": 54, "lattice_thermal_diffusivity_mm2_per_s": 6.5, "isochoric_heat_capacity_MJ_per_m3_K": 1.7, "heat_carriers": {"median_free_path_nm": 160, "median_speed_km_per_s": 2.1, "median_lifetime_ps": 69, "percent_of_heat_capacity_that_carries_half_the_heat": 0.91}, "frequency_below_which_heat_is_carried_cm-1": {"50%": 39, "90%": 84}, "percent_of_heat_by_frequency_cm-1": {"0 to 40": 51, "40 to 60": 26, "60 to 80": 12, "80 to 100": 3, "100 to 120": 2, "120 to 140": 3, "over 140": 3}, "percent_of_heat_by_branch": {"1": 27, "2": 26, "3": 20, "4": 7, "5": 4, "6": 2, "7 to 24": 14}, "modes_that_carry_the_most_heat": [{"branch": 3, "at": "q = (1/17, 0, 1/9)", "equivalent_wavevectors": 4, "frequency_cm-1": 34, "speed_km_per_s": 4.4, "lifetime_ps": 130, "percent_of_heat": 2.5}, {"branch": 3, "at": "q = (0, 1/9, 0)", "equivalent_wavevectors": 2, "frequency_cm-1": 25, "speed_km_per_s": 4.7, "lifetime_ps": 180, "percent_of_heat": 2.2}, {"branch": 3, "at": "q = (0, 0, 1/9)", "equivalent_wavevectors": 2, "frequency_cm-1": 30, "speed_km_per_s": 5.1, "lifetime_ps": 140, "percent_of_heat": 2.2}, {"branch": 3, "at": "q = (1/17, 1/9, 1/9)", "equivalent_wavevectors": 8, "frequency_cm-1": 42, "speed_km_per_s": 4.3, "lifetime_ps": 63, "percent_of_heat": 2.1}, {"branch": 3, "at": "q = (1/17, 1/9, 0)", "equivalent_wavevectors": 4, "frequency_cm-1": 33, "speed_km_per_s": 4.4, "lifetime_ps": 110, "percent_of_heat": 2.1}, {"branch": 3, "at": "q = (1/17, 0, 0)", "equivalent_wavevectors": 2, "frequency_cm-1": 23, "speed_km_per_s": 4.5, "lifetime_ps": 180, "percent_of_heat": 1.9}, {"branch": 3, "at": "q = (0, 1/9, 1/9)", "equivalent_wavevectors": 4, "frequency_cm-1": 37, "speed_km_per_s": 4.6, "lifetime_ps": 86, "percent_of_heat": 1.8}, {"branch": 1, "at": "q = (1/17, 1/9, 1/9)", "equivalent_wavevectors": 8, "frequency_cm-1": 20, "speed_km_per_s": 2.1, "lifetime_ps": 190, "percent_of_heat": 1.5}], "heat_capacity_weighted_anharmonic_linewidth_percent_of_frequency": 1.1, "cubic_forces_at_classical_thermal_displacements_percent_of_harmonic": 22, "four_phonon_percent_of_heat_carrying_phonons_scattering": 23, "tunnelling_percent_of_conductivity": 1}, "ground_state": {"method": "r²SCAN", "program": "dft", "energy_above_hull_meV_per_atom": 13, "magnetic_order": "none"}, "notes_on_the_results": {"notes": ["The conductivity would be 35% higher without four-phonon scattering, and 1% lower in the relaxation-time approximation.", "Our own correction for the longest sound waves, which phono3py's mesh samples poorly, gives 12% of the conductivity.", "By the fitted force constants, the lowest optical mode at Γ is 46 cm⁻¹, moving the atoms mostly along a, with 84% of its kinetic energy on Cd and 16% on S (16% on S2); and the lowest mode of the waves that double the cell, at q = (0, 1/2, 0), is 36 cm⁻¹, moving the atoms mostly along a, with 48% of its kinetic energy on Cd, 29% on Zn and 23% on S (12% on S1 and 11% on S2). Under 40 cm⁻¹ the fit can be off by tens of cm⁻¹, and can hide a weak instability.", "A separate calculation of its harmonic spectrum, by frozen waves, found no imaginary mode at its own wavevectors."]}, "run_times": {"this_property": ["Drawing of randomly displaced supercells: 2 s on 4 vCPUs (Intel Xeon).", "r²SCAN single point, 92 runs: from 8 s (40 atoms, 2×2×2 k-mesh) to 24 s (40 atoms, 3×3×3 k-mesh) on 16 vCPUs (AMD EPYC), summing to 19 min.", "r²SCAN single point, 90 runs: from 13 s (24 atoms, 12 k-points) to 66 s (32 atoms, 12 k-points) on 4 vCPUs, summing to 39 min.", "r²SCAN DFPT permittivity and Born charges with their ground state (8 atoms, 90 k-points, further k-points of its own for the field's response): 32 s on 16 vCPUs (AMD EPYC).", "phono3py and FourPhonon, phonon Boltzmann transport with three-phonon scattering and randomly sampled four-phonon processes, after a fit of force constants to given forces (8 atoms, 1,377 three-phonon q-points): 3.6 min on 16 vCPUs (AMD EPYC).", "Together these used 8.7 vCPU-hours."]}}